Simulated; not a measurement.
{"formula": "MnO", "space_group": "P6_3mc", "property": "relaxed structure and formation energy", "method": {"name": "r²SCAN+U (U = 1.7 eV on Mn)", "program": "dft", "known_error": "On oxides and halides with a U in our tests, it missed measured formation enthalpies by 0.03 eV per atom and volumes by 1% on average. Its competing phases and elements may have used one too. Put on one zero, their energies agreed within 0.13 meV per atom in nine of ten, but about one magnetic run in fifty ended in another state."}, "notes": ["A learned potential took the relaxation's first steps, and DFT finished it. No distortion of lower symmetry was looked for, except any that an order of spins or orbitals brings, so the crystal may be unstable against one.", "The hull is built from a list of measured and predicted phases of these elements, in the same method. Most of those were relaxed by a learned potential and then loosely by DFT, which in a few left the potential's cell as it was.", "The energies of the metals with a U, and of O₂, F₂ and Cl₂, each have a shift that is fitted to measured formation enthalpies.", "The formation energy is relative to Mn's fitted energy and O₂'s fitted energy.", "Its gap is called direct or indirect in the zone of the magnetic cell, which is twice as large as the crystal's primitive cell and folds its bands.", "In our tests on oxides of divalent Mn or Ni, the gap in r²SCAN with a U was mostly too narrow, by up to 1.8 eV.", "r²SCAN+U can choose the wrong magnetic order, or give one to a crystal that really has none."], "caution": "Some of these results are doubtful; see the notes after them.", "structure": {"cell": {"a": 3.363, "c": 5.431}, "sites": [["Mn", "2b", "1/3", "2/3", 0], ["O", "2b", "1/3", "2/3", 0.3781]], "relaxed_in": "r²SCAN+U (U = 1.7 eV on Mn)", "before_relaxation": {"source": "a measured one from the Crystallography Open Database", "space_group": "P6_3mc", "cell": {"a": 3.372, "c": 5.386}, "sites": [["Mn", "2b", "1/3", "2/3", 0], ["O", "2b", "1/3", "2/3", 0.3645]]}}, "values": {"formation_energy_eV_per_atom": -1.966, "energy_above_hull_meV_per_atom": 0, "band_gap_eV": 1.08, "gap_is_direct": false, "least_direct_gap_eV": 1.13, "density_g_per_cm3": 4.43, "volume_Å3_per_atom": 13.3, "magnetic_order": "antiferromagnetic", "kind_of_order_is_decided_in_this_method": true, "net_moment_μB_per_formula_unit": 0.0, "dimensions_of_bonding": 3, "is_polar": true, "nearest_neighbours_Å": {"Mn–O": 2.05}, "neighbours": {"Mn": "4 O at 2.05 Å [MnO₄ tetrahedron]", "O": "4 Mn at 2.05 Å"}, "shortest_distances_of_other_pairs_Å": {"Mn–Mn": 3.34}, "lowest_mixture_of_other_formulas": [{"formula": "Mn17O18", "space_group": "P-1", "share_of_atoms": 0.972, "formation_energy_eV_per_atom": -1.964, "structure_is_by_analogy": true}, {"formula": "Mn", "share_of_atoms": 0.028}], "energy_above_that_mixture_meV_per_atom": -57}, "measured": ["Measured at an unlisted temperature: a = 3.372 Å and c = 5.386 Å (Nam et al., Journal of the American Chemical Society, 2012; COD 4117966). The relaxed volume is 0.3% larger. In the measured cell, the relaxed fractional coordinates put every atom within 0.04 Å of its measured place.", "Measured on MnO (Fm-3m): band gap 3.6 eV.", "Measured on MnO (Fm-3m): band gap 3.6 eV (298 K).", "Measured on MnO (manganosite, Fm-3m): band gap 3.6 eV.", "Measured on MnO (cubic, Fm-3m): density 5.37 g/cm³ (298 K).", "Measured on MnO (Fm-3m): density 5.4 g/cm³ (298 K).", "Measured on MnO (manganosite, Fm-3m): density 5.44 g/cm³.", "Measured on MnO (manganosite, Fm-3m): formation enthalpy -385.22 kJ/mol (298 K, calorimetry).", "Measured on MnO (cubic, Fm-3m): formation enthalpy -385.1 kJ/mol (298 K).", "Measured on MnO (Fm-3m): formation enthalpy -97 kcal/mol.", "Measured: volume 13.26 Å³/atom (diffraction)."], "notes_on_the_results": {"notes": ["Through its 4 O, Mn shares corners with 12 Mn (Mn–O–Mn 109 to 110°).", "Another structure of this formula, a measured one (COD 9006658) in space group Fm-3m, lies 4 meV per atom below the crystal, which counts as a tie, and its volume is about 18% smaller.", "The relaxed crystal is itself among the listed phases, one from the Materials Project, and the Materials Project or the COD lists a sample in its space group.", "The lowest calculated mixture of competing phases rests on the fitted energy of Mn, with which that metal's compounds are usually off by 0.1 eV for each of its atoms, and seldom by over 0.3. Alloys and other metal-rich compounds of Mn are left out in r²SCAN+U, and one of them might lower the mixture.", "In its magnetic order, a distortion strains the crystal by up to 1.5% and shifts atoms by up to 0.06 Å, which is averaged out in the structure that is given.", "Occupations of the d shells' natural orbitals, out of 1 for each spin, with U = 1.7 eV on Mn: Mn, majority 1.00 × 2, 0.99, 0.98 × 2 and minority 0.09, 0.08 × 2, 0.05, 0.04."]}, "run_times": {"relaxation_and_ground_state": ["r²SCAN+U single point, 11 runs (spin-polarised): from 6 s (4 atoms, 245 k-points) to 22 s (8 atoms, 504 k-points) on 4 vCPUs (AMD EPYC), summing to 2.1 min.", "r²SCAN+U single point, 5 runs (16 atoms, spin-polarised): from 12 s (216 k-points, light settings) to 24 s (252 k-points) on 16 vCPUs (AMD EPYC), summing to 84 s.", "r²SCAN+U search for the lowest filling of the orbitals (4 atoms, 75 k-points, spin-polarised, light settings): 9 s on 4 vCPUs (AMD EPYC).", "r²SCAN+U relaxation, 2 runs (spin-polarised): 17 s (4 atoms, 847 k-points, 5 steps) and 19 s (8 atoms, 90 k-points, 7 steps) on 4 vCPUs (AMD EPYC).", "r²SCAN+U relaxation, 2 runs (spin-polarised): 13 s (4 atoms, 4,693 k-points, 2 steps) and 14 s (16 atoms, 48 k-points, 6 steps) on 16 vCPUs (AMD EPYC).", "r²SCAN+U single point with band energies (8 atoms, 504 k-points, bands at 120 k-points, spin-polarised): 15 s on 16 vCPUs (AMD EPYC).", "r²SCAN+U single point with band energies (8 atoms, 504 k-points, bands at 8 k-points, spin-polarised): 22 s on 4 vCPUs (AMD EPYC).", "Together these used 47 vCPU-minutes."]}}